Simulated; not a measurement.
{"subject": "A step of wet etching: the Si–Si bond of SiH₂–Si on an edge of a ten-atom cage cut from silicon and capped with H, as on a (100) face, attacked in water by OH⁻, with 3 further water molecules", "context": "The cluster is a free molecule that stands for one site of silicon, with no lattice to hold it. The etchant is met in TMAH, KOH and ammonia baths. Clusters and etchants are crossed systematically, so this needn't be a workable etch, and one step's rate isn't a film's etch rate.", "cluster_smiles": "[SiH2]1[SiH]2[SiH2][SiH]3[SiH2][SiH]1[SiH2][SiH:2]([SiH2]2)[SiH2:1]3", "etchant_smiles": "[OH-:3]", "numbered_atoms": "1 is the centre, 2 leaves it, and 3 or an atom like it attacks. Protons on N, O, S and halogens are free to move, so the names are of the starting forms.", "total_charge": -1, "method": {"search": "A learned potential (OrbMol-v2), with a correction for the solvent that we fitted to DFT, searched at random for the complexes, intermediates and saddles, with protons passing directly or by way of the other molecules. It kept only paths on which the named etchant breaks the named bond, though a water may bind the centre too, and which leave the cluster's other bonds whole. So an attack by another of the molecules, on another bond or on a capping group may be faster. Most of that search ran on a quicker network that we taught to copy the potential, which then refined the lowest. All structures are closed shells, so no path by way of radicals, or of the solid's own electrons and holes, was searched.", "structures_and_vibrations": "B3LYP-D4 in PySCF, in a C-PCM continuum of water with SMD's radii (but at least 2 Å for metals), then converged the lowest candidates, followed each saddle downhill to both its ends by relaxations in short steps, and gave the vibrations, by differences of its forces. Its basis is def2-SVP on H to F, and def2-TZVP on heavier atoms without the main groups' f functions, with diffuse functions on N, chalcogens and halogens. Every structure, vibration and energy here is from DFT or beyond. ", "energies": "Final energies are single points by PySCF, in the def2-TZVPD basis with density fitting, in SMD's continuum of water at 25 °C, with SMD18's radii for Br and I and at least 2 Å for each metal. Elements past Kr have def2's scalar-relativistic core potentials, and there is no other relativity, no spin–orbit coupling and no counterpoise correction. The second continuum is C-PCM, with 1.2 times the van der Waals radii (1.32 Å for H, and at least 2.4 Å for metals) and no surface tensions. The values in a vacuum are on the same structures. There most ions with two or more negative charges don't bind their last electrons, which only the basis holds in. CCSD(T) is a composite estimate of its basis limit in a vacuum, with ωB97M-V's solvation energy added: Hartree–Fock in quadruple zeta, MP2's correlation extrapolated from triple and quadruple zeta (both by PySCF), and Psi4's DLPNO-CCSD(T) less its local MP2 in triple zeta, with its normal cut-offs, but for a tight one on pairs and looser ones on triples. The bases are jun-cc-pV(n+d)Z for H, B to F and Al to Cl, cc-pwCVnZ for the d block, and aug-cc-pwCVnZ less its highest diffuse shell for the heavier p block, with core potentials from Cu on. The d block's outer cores and the heavier p block's d shells are correlated, and other cores are frozen. On 14 small reactions of ours, the local approximation was 0.014 eV (0.6% of their mean size) from canonical CCSD(T) on average, and at most 0.04 eV (3%), and bound every complex a little too weakly.", "charges_and_bond_orders": "Charges, Wiberg's bond orders (both in intrinsic atomic orbitals) and frontier levels are ωB97M-V's in SMD. Atoms are numbered by their lines in that point's own structure, and angles are in degrees.", "free_energies": "A free energy adds to each method's energy the zero-point and thermal terms of a rigid rotor and harmonic oscillator, with Grimme's free-rotor entropy for soft modes, at 1 mol/L. Each state is the lowest arrangement that was found for it, with no symmetry number or entropy of conformers, so values are for one bond. Changes of conformer and of hydrogen bonds, the moves of protons away from an intermediate's centre or within the reactants' and products' complexes, and a metal's uptake of water are all taken to be fast.", "barriers_and_rates": "The barrier is the largest rise in free energy along the path, from the separate reactants, their complex, or any intermediate that is reached before that rise's top. B3LYP-D4, with estimated thermal terms, judges which minima off the path are so reached. But where such a minimum seemed deep enough to raise the barrier, and its way in lay within about 30 kJ/mol of that top, ωB97M-V at 25 °C settles it for all methods. Every method's barrier is along the path that is lowest by ωB97M-V, which needn't be its own lowest. Rates are Eyring's, with no tunnelling or recrossing. The continuum is that of pure water at 25 °C at every temperature, which is a rough stand-in for a hot or concentrated bath, and its own entropy is counted in the energy. Bringing molecules together costs a gas's entropy here, so a barrier from the separate reactants probably grows too fast with temperature, by roughly 15 kJ/mol in 100 K, and these rates give no reliable activation energy."}, "known_errors": "These calculations missed their check against measurements, in every method. On 31 measured rates of molecules in water, ωB97M-V's barriers are 13 kJ/mol (17%) off on average, which is over a hundredfold in rate. It orders 49 of 53 clearly different pairs of molecules' rates rightly, but its differences are about as far off as the measured ones are large. Against 19 etch rates of Si, Ge and their compounds, each taken as one site's barrier, it's 27 kJ/mol (30%) off, and orders only 16 of 21 clear pairs rightly, so it doesn't predict selectivities. Its 22 activation energies are 30 kJ/mol (51%) too low on average. No molecule tested an oxidation, fluoride's attack on Si, or any bond of Si or Ge but Si–O, and nothing tested HfO₂, ZrO₂, a low-k film or any III–V compound but AlN. For Si–Si and Si–H bonds, ωB97M-V's barriers are 4 kJ/mol (5%) off on average against five etch rates of silicon, in baths with no oxidant. Water's own path also runs in such a bath, so a barrier above water's doesn't mean that this etchant slows the step. In our own tests, three new searches in place of the one, with an earlier and less thorough way of following them up, moved 102 barriers by 4 kJ/mol (6%) on average, 13 of them by over 10, and by at most 26. Converging and vibrating the structures again in a triple-zeta basis on every atom moved 21 smaller cases' barriers by 1.2 kJ/mol (1.4%) on average, and by at most 4. The forces leave out the grid's response. Adding it, on a finer grid, moved 34 structures' free energies by 0.3 kJ/mol on average (0.4% of a typical barrier), and by at most 3.", "separate_reactants": {"about": "The zero of every level is the cluster alone at 1 mol/L, and the etchant together with its waters at 1 mol/L, each in the continuum.", "cluster": {"centre": "Si10", "centre's_charge": 0.24, "centre's_neighbours": [{"atoms": "Si10–Si8", "group": "SiH(Si)(Si), which leaves", "length_ang": 2.347, "bond_order": 0.99, "charge": 0.03}, {"atoms": "Si10–Si4", "group": "SiH(Si)(Si)", "length_ang": 2.348, "bond_order": 0.99, "charge": 0.03, "angle_from_the_leaving_atom": 110}, {"atoms": "Si10–H25", "group": "H", "length_ang": 1.49, "bond_order": 0.96, "charge": -0.1, "angle_from_the_leaving_atom": 110}, {"atoms": "Si10–H26", "group": "H", "length_ang": 1.49, "bond_order": 0.96, "charge": -0.1, "angle_from_the_leaving_atom": 110}], "highest_filled_eV": -9.508, "lowest_empty_eV": 0.382}, "etchant_with_its_waters": {"molecules": "OH⁻ + 3 H₂O", "highest_filled_eV": -9.85}}, "mechanism": "associative: the centre takes a new group, and the bond breaks afterwards", "lowest_path_found": [{"point": "the reactants' complex", "molecules": "Si₁₀H₁₆ + OH⁻ + 3 H₂O", "free_energy_at_25_C_kJ_per_mol": {"ωB97M-V": 28.6, "PBE0-D3(BJ)": 29.0, "r²SCAN-D4": 28.5, "LC-ωPBE-D3(BJ)": 30.1, "ωB97M-V in C-PCM": 38.4}, "energy_without_thermal_terms_by_ωB97M-V_kJ_per_mol": -24.1, "centre": "Si10", "centre's_charge": 0.24, "centre's_neighbours": [{"atoms": "Si10–Si8", "group": "SiH(Si)(Si), which leaves", "length_ang": 2.347, "bond_order": 0.99, "charge": 0.03}, {"atoms": "Si10–Si4", "group": "SiH(Si)(Si)", "length_ang": 2.347, "bond_order": 0.99, "charge": 0.03, "angle_from_the_leaving_atom": 110}, {"atoms": "Si10–H29", "group": "H", "length_ang": 1.485, "bond_order": 0.96, "charge": -0.1, "angle_from_the_leaving_atom": 111}, {"atoms": "Si10–H30", "group": "H", "length_ang": 1.491, "bond_order": 0.96, "charge": -0.11, "angle_from_the_leaving_atom": 109}], "imaginary_modes_counted_as_real_per_cm": ["19i"]}, {"point": "saddle 1", "what": "Between the two ends of its descents, Si10–O14 forms.", "unstable_mode_per_cm": "120i", "that_mode_mostly_changes": ["Si10–O14"], "free_energy_at_25_C_kJ_per_mol": {"ωB97M-V": 50.3, "PBE0-D3(BJ)": 57.7, "r²SCAN-D4": 52.5, "LC-ωPBE-D3(BJ)": 58.0, "ωB97M-V in C-PCM": 45.2}, "energy_without_thermal_terms_by_ωB97M-V_kJ_per_mol": -19.6, "centre": "Si10", "centre's_charge": 0.33, "centre's_neighbours": [{"atoms": "Si10–Si8", "group": "SiH(Si)(Si), which leaves", "length_ang": 2.34, "bond_order": 0.98, "charge": 0.05}, {"atoms": "Si10–Si4", "group": "SiH(Si)(Si)", "length_ang": 2.34, "bond_order": 0.98, "charge": 0.05, "angle_from_the_leaving_atom": 111}, {"atoms": "Si10–O14", "group": "OH", "length_ang": 2.359, "bond_order": 0.16, "charge": -0.9, "hydrogen_bonds_accepted": 2, "angle_from_the_leaving_atom": 87}, {"atoms": "Si10–H29", "group": "H", "length_ang": 1.532, "bond_order": 0.84, "charge": -0.22, "angle_from_the_leaving_atom": 97}, {"atoms": "Si10–H30", "group": "H", "length_ang": 1.482, "bond_order": 0.94, "charge": -0.12, "angle_from_the_leaving_atom": 122}]}, {"point": "intermediate 1", "what": "an adduct", "molecules": "Si₁₀H₁₇O⁻ + 3 H₂O", "free_energy_at_25_C_kJ_per_mol": {"ωB97M-V": 21.3, "PBE0-D3(BJ)": 29.5, "r²SCAN-D4": 28.9, "LC-ωPBE-D3(BJ)": 44.5, "ωB97M-V in C-PCM": 15.2}, "energy_without_thermal_terms_by_ωB97M-V_kJ_per_mol": -47.6, "centre": "Si10", "centre's_charge": 0.7, "centre's_neighbours": [{"atoms": "Si10–Si8", "group": "SiH(Si)(Si), which leaves", "length_ang": 2.338, "bond_order": 0.96, "charge": -0.01}, {"atoms": "Si10–Si4", "group": "SiH(Si)(Si)", "length_ang": 2.893, "bond_order": 0.42, "charge": -0.26, "angle_from_the_leaving_atom": 86}, {"atoms": "Si10–O11", "group": "OH", "length_ang": 1.766, "bond_order": 0.53, "charge": -0.87, "hydrogen_bonds_accepted": 2, "angle_from_the_leaving_atom": 101}, {"atoms": "Si10–H29", "group": "H", "length_ang": 1.484, "bond_order": 0.91, "charge": -0.16, "angle_from_the_leaving_atom": 118}, {"atoms": "Si10–H30", "group": "H", "length_ang": 1.481, "bond_order": 0.91, "charge": -0.16, "angle_from_the_leaving_atom": 119}]}, {"point": "saddle 2", "what": "Between the two ends of its descents, Si10–Si8 breaks.", "unstable_mode_per_cm": "79i", "that_mode_mostly_changes": ["Si8–Si10", "Si4–Si10"], "free_energy_at_25_C_kJ_per_mol": {"ωB97M-V": 48.5, "PBE0-D3(BJ)": 51.4, "r²SCAN-D4": 46.9, "LC-ωPBE-D3(BJ)": 67.5, "ωB97M-V in C-PCM": 42.6}, "energy_without_thermal_terms_by_ωB97M-V_kJ_per_mol": -22.7, "centre": "Si10", "centre's_charge": 0.62, "centre's_neighbours": [{"atoms": "Si10–Si8", "group": "SiH(Si)(Si), which leaves", "length_ang": 2.504, "bond_order": 0.71, "charge": -0.13}, {"atoms": "Si10–Si4", "group": "SiH(Si)(Si)", "length_ang": 2.424, "bond_order": 0.84, "charge": -0.04, "angle_from_the_leaving_atom": 94}, {"atoms": "Si10–O12", "group": "OH", "length_ang": 1.775, "bond_order": 0.54, "charge": -0.85, "hydrogen_bonds_accepted": 2, "angle_from_the_leaving_atom": 86}, {"atoms": "Si10–H29", "group": "H", "length_ang": 1.537, "bond_order": 0.76, "charge": -0.25, "angle_from_the_leaving_atom": 163}, {"atoms": "Si10–H30", "group": "H", "length_ang": 1.5, "bond_order": 0.9, "charge": -0.17, "angle_from_the_leaving_atom": 96}]}, {"point": "intermediate 2", "what": "an intermediate with the bond broken and a new group on the centre", "molecules": "Si₁₀H₁₇O⁻ + 3 H₂O", "free_energy_at_25_C_kJ_per_mol": {"ωB97M-V": 15.5, "PBE0-D3(BJ)": 26.6, "r²SCAN-D4": 20.9, "LC-ωPBE-D3(BJ)": 44.8, "ωB97M-V in C-PCM": 9.6}, "energy_without_thermal_terms_by_ωB97M-V_kJ_per_mol": -48.2, "centre": "Si10", "centre's_charge": 0.86, "centre's_neighbours": [{"atoms": "Si10–Si8", "group": "SiH(Si)(Si), which leaves", "length_ang": 4.213, "bond_order": 0, "charge": -0.39}, {"atoms": "Si10–Si4", "group": "SiH(Si)(Si)", "length_ang": 2.348, "bond_order": 0.96, "charge": -0.03, "angle_from_the_leaving_atom": 78}, {"atoms": "Si10–O12", "group": "OH", "length_ang": 1.669, "bond_order": 0.73, "charge": -0.87, "hydrogen_bonds_accepted": 2, "angle_from_the_leaving_atom": 43}, {"atoms": "Si10–H29", "group": "H", "length_ang": 1.49, "bond_order": 0.91, "charge": -0.17, "angle_from_the_leaving_atom": 102}, {"atoms": "Si10–H30", "group": "H", "length_ang": 1.486, "bond_order": 0.93, "charge": -0.15, "angle_from_the_leaving_atom": 144}], "imaginary_modes_counted_as_real_per_cm": ["48i", "19i"]}, {"point": "saddle 3", "what": "Between the two ends of its descents, H31 moves from O11 to Si8.", "unstable_mode_per_cm": "1403i", "that_mode_mostly_changes": ["O11–H31", "Si8–H31"], "free_energy_at_25_C_kJ_per_mol": {"ωB97M-V": 30.0, "PBE0-D3(BJ)": 34.9, "r²SCAN-D4": 19.0, "LC-ωPBE-D3(BJ)": 50.6, "ωB97M-V in C-PCM": 25.8}, "energy_without_thermal_terms_by_ωB97M-V_kJ_per_mol": -25.1, "centre": "Si10", "centre's_charge": 0.88, "centre's_neighbours": [{"atoms": "Si10–Si8", "group": "SiH(Si)(Si), which leaves", "length_ang": 4.179, "bond_order": 0, "charge": -0.17}, {"atoms": "Si10–Si4", "group": "SiH(Si)(Si)", "length_ang": 2.359, "bond_order": 0.93, "charge": -0.04, "angle_from_the_leaving_atom": 80}, {"atoms": "Si10–O11", "group": "OH", "length_ang": 1.634, "bond_order": 0.83, "charge": -0.96, "hydrogen_bonds_accepted": 2, "angle_from_the_leaving_atom": 39}, {"atoms": "Si10–H29", "group": "H", "length_ang": 1.495, "bond_order": 0.89, "charge": -0.18, "angle_from_the_leaving_atom": 106}, {"atoms": "Si10–H30", "group": "H", "length_ang": 1.494, "bond_order": 0.91, "charge": -0.17, "angle_from_the_leaving_atom": 143}], "other_changing_bonds": [{"atoms": "Si8–H31", "length_ang": 1.805, "bond_order": 0.58}, {"atoms": "O11–H31", "length_ang": 1.295, "bond_order": 0.34}]}, {"point": "the products' complex", "molecules": "Si₁₀H₁₇O⁻ + 3 H₂O", "free_energy_at_25_C_kJ_per_mol": {"ωB97M-V": -54.0, "PBE0-D3(BJ)": -31.1, "r²SCAN-D4": -45.3, "LC-ωPBE-D3(BJ)": -36.8, "ωB97M-V in C-PCM": -51.9}, "energy_without_thermal_terms_by_ωB97M-V_kJ_per_mol": -105.2, "centre": "Si10", "centre's_charge": 0.9, "centre's_neighbours": [{"atoms": "Si10–Si8", "group": "SiH₂(Si)(Si), which leaves", "length_ang": 4.47, "bond_order": 0, "charge": 0.21}, {"atoms": "Si10–Si4", "group": "SiH(Si)(Si)", "length_ang": 2.361, "bond_order": 0.92, "charge": -0.04}, {"atoms": "Si10–O11", "group": "O", "length_ang": 1.611, "bond_order": 0.92, "charge": -1.02, "hydrogen_bonds_accepted": 3}, {"atoms": "Si10–H29", "group": "H", "length_ang": 1.496, "bond_order": 0.85, "charge": -0.21}, {"atoms": "Si10–H30", "group": "H", "length_ang": 1.499, "bond_order": 0.88, "charge": -0.19}], "imaginary_modes_counted_as_real_per_cm": ["49i"]}], "barrier": {"at_25_C_kJ_per_mol": {"ωB97M-V": 50.3, "PBE0-D3(BJ)": 57.7, "r²SCAN-D4": 52.5, "LC-ωPBE-D3(BJ)": 67.5, "ωB97M-V in C-PCM": 45.2}, "range_over_the_methods_kJ_per_mol": 22.3, "that_range_as_percent_of_ωB97M-V's_barrier": 44, "by_ωB97M-V_it_runs": "from the separate reactants to saddle 1", "its_parts_by_ωB97M-V_kJ_per_mol": {"energy_in_a_vacuum": -101.0, "the_continuum": 81.4, "zero_point_energy": 11.7, "thermal_enthalpy": -2.5, "minus_T_times_entropy": 60.7}, "the_same_rise_by_the_structures'_B3LYP-D4_kJ_per_mol": 65.1}, "rates": [{"celsius": 25, "barrier_by_ωB97M-V_kJ_per_mol": 50.3, "log10_of_the_rate_per_second_with_1_mol_per_L_of_etchant": {"ωB97M-V": 4.0, "PBE0-D3(BJ)": 2.7, "r²SCAN-D4": 3.6, "LC-ωPBE-D3(BJ)": 1.0, "ωB97M-V in C-PCM": 4.9}, "log10_of_the_dilute_rate_constant_from_the_separate_reactants_by_ωB97M-V_L_per_mol_s": 4.0}, {"celsius": 80, "barrier_by_ωB97M-V_kJ_per_mol": 61.4, "log10_of_the_rate_per_second_with_1_mol_per_L_of_etchant": {"ωB97M-V": 3.8, "PBE0-D3(BJ)": 2.7, "r²SCAN-D4": 3.5, "LC-ωPBE-D3(BJ)": 1.3, "ωB97M-V in C-PCM": 4.5}}], "another_path": {"mechanism": "direct: no adduct of the new group was found to lie on the path", "points": ["the reactants' complex", {"point": "saddle 4", "what": "Between the two ends of its descents, Si10–O11 forms, Si10–Si8 breaks and H36 moves from O11 to O14.", "unstable_mode_per_cm": "273i", "that_mode_mostly_changes": ["O14–H36", "O11–H36"], "free_energy_at_25_C_kJ_per_mol": {"ωB97M-V": 65.8, "PBE0-D3(BJ)": 66.4, "r²SCAN-D4": 60.3, "LC-ωPBE-D3(BJ)": 74.6, "ωB97M-V in C-PCM": 62.6}, "energy_without_thermal_terms_by_ωB97M-V_kJ_per_mol": 1.2, "centre": "Si10", "centre's_charge": 0.45, "centre's_neighbours": [{"atoms": "Si10–Si8", "group": "SiH(Si)(Si), which leaves", "length_ang": 2.452, "bond_order": 0.82, "charge": -0.07}, {"atoms": "Si10–Si4", "group": "SiH(Si)(Si)", "length_ang": 2.351, "bond_order": 0.96, "charge": 0.01, "angle_from_the_leaving_atom": 100}, {"atoms": "Si10–O11", "group": "OH₂", "length_ang": 2.134, "bond_order": 0.24, "charge": -0.82, "hydrogen_bonds_accepted": 0, "angle_from_the_leaving_atom": 170}, {"atoms": "Si10–H29", "group": "H", "length_ang": 1.488, "bond_order": 0.92, "charge": -0.15, "angle_from_the_leaving_atom": 92}, {"atoms": "Si10–H30", "group": "H", "length_ang": 1.487, "bond_order": 0.92, "charge": -0.14, "angle_from_the_leaving_atom": 94}], "other_changing_bonds": [{"atoms": "O11–H36", "length_ang": 1.107, "bond_order": 0.55}, {"atoms": "O14–H36", "length_ang": 1.357, "bond_order": 0.32}]}, "intermediate 2", "saddle 3", "the products' complex"], "barrier_at_25_C_kJ_per_mol": {"ωB97M-V": 65.8, "PBE0-D3(BJ)": 66.4, "r²SCAN-D4": 60.3, "LC-ωPBE-D3(BJ)": 74.6, "ωB97M-V in C-PCM": 62.6}}, "net_reaction": {"about": "That bond's reaction with the neutral reagent, between separate molecules in the continuum with no explicit water, each at 1 mol/L but for water, which is pure. Against eight measured equilibria, ωB97M-V's net reactions are 28 kJ/mol (109%) too favourable for the four in which HF replaces a borate's OH, and 6 (47%) off on average for the rest.", "smiles": "O + [SiH2]1[SiH]2[SiH2][SiH]3[SiH2][SiH]1[SiH2][SiH]([SiH2]2)[SiH2]3 >> O[SiH2][SiH]1[SiH2][SiH]2[SiH2][SiH2][SiH2][SiH]([SiH2]1)[SiH2]2", "free_energy_at_25_C_kJ_per_mol": {"ωB97M-V": -30.1, "PBE0-D3(BJ)": -11.1, "r²SCAN-D4": -24.7, "LC-ωPBE-D3(BJ)": -14.2, "CCSD(T)": -21.5, "ωB97M-V in C-PCM": -32.1}, "energy_without_thermal_terms_by_ωB97M-V_kJ_per_mol": -50.3}, "starts_in_the_search": 9228, "series": ["A bond on an edge of a ten-atom cage cut from silicon and capped with H, as on a (100) face, in which what changes is the centre's groups", "Si–Si bonds of a centre with H in cages cut from silicon, in which what changes is the site", "MH₂–M′ in a ten-atom cage, as on a (100) face, in which what changes is the elements", "SiH₂–Si on an edge of a ten-atom cage cut from silicon and capped with H, as on a (100) face with each etchant"], "structures_ang": {"the separate cluster": ["Si 2.608 -0.470 -0.555", "Si 1.339 -1.629 1.045", "Si -0.480 -2.666 -0.016", "Si -1.821 -1.046 -1.058", "Si -0.543 0.114 -2.649", "Si 1.279 1.159 -1.601", "Si 0.479 2.664 0.014", "Si -0.793 1.516 1.619", "Si 0.545 -0.113 2.651", "Si -2.605 0.468 0.556", "H 3.126 -1.426 -1.574", "H 3.776 0.179 0.103", "H 2.189 -2.660 1.708", "H -1.287 -3.418 0.986", "H 0.016 -3.638 -1.030", "H -2.979 -1.706 -1.727", "H -0.052 -0.833 -3.688", "H -1.392 1.138 -3.322", "H 2.089 1.896 -2.615", "H -0.364 3.701 -0.643", "H 1.624 3.352 0.674", "H -1.299 2.478 2.642", "H -0.253 -0.840 3.678", "H 1.694 0.539 3.339", "H -3.433 -0.253 1.562", "H -3.466 1.494 -0.097"], "the reactants' complex": ["Si -2.544 -2.193 -1.779", "Si -2.276 -0.639 -0.038", "Si -0.739 -1.530 1.494", "Si 1.345 -1.837 0.461", "Si 1.065 -3.387 -1.280", "Si -0.484 -2.563 -2.840", "Si 0.311 -0.536 -3.717", "Si 0.589 1.026 -1.987", "Si -1.493 1.371 -0.961", "Si 2.147 0.169 -0.455", "O 0.877 2.924 2.927", "O 1.209 4.090 0.616", "O 2.000 0.685 3.674", "O -1.638 2.241 3.168", "H -3.534 -1.681 -2.768", "H -3.067 -3.477 -1.232", "H -3.587 -0.412 0.637", "H -1.242 -2.846 1.978", "H -0.609 -0.640 2.682", "H 2.324 -2.372 1.452", "H 0.583 -4.685 -0.729", "H 2.370 -3.635 -1.955", "H -0.660 -3.552 -3.943", "H -0.655 -0.011 -4.723", "H 1.610 -0.764 -4.409", "H 1.089 2.312 -2.553", "H -1.389 2.426 0.082", "H -2.468 1.840 -1.987", "H 2.432 1.158 0.615", "H 3.423 -0.111 -1.173", "H 1.046 3.579 3.620", "H 1.070 3.638 1.518", "H 0.350 4.027 0.174", "H 1.271 0.049 3.721", "H 1.562 1.557 3.385", "H -1.629 1.277 3.248", "H -0.659 2.501 3.078"], "saddle 1": ["Si 3.331 1.293 -1.829", "Si 1.871 0.066 -3.198", "Si -0.175 1.220 -3.286", "Si -1.106 1.346 -1.132", "Si 0.380 2.588 0.186", "Si 2.436 1.460 0.335", "Si 2.203 -0.715 1.193", "Si 0.699 -1.925 -0.134", "Si 1.648 -2.085 -2.277", "Si -1.369 -0.870 -0.430", "O -1.496 -2.211 3.203", "O -3.425 1.090 2.124", "O -4.151 -1.300 3.432", "O -1.153 -0.085 1.783", "H 3.537 2.655 -2.398", "H 4.662 0.624 -1.776", "H 2.454 -0.030 -4.570", "H -1.103 0.527 -4.224", "H 0.086 2.577 -3.849", "H -2.413 2.064 -1.215", "H 0.633 3.920 -0.436", "H -0.167 2.838 1.549", "H 3.378 2.241 1.192", "H 3.548 -1.361 1.169", "H 1.769 -0.661 2.616", "H 0.541 -3.300 0.430", "H 3.002 -2.711 -2.232", "H 0.804 -2.929 -3.170", "H -1.681 -1.463 -1.808", "H -2.584 -1.325 0.286", "H -1.390 -2.962 2.601", "H -2.491 0.690 1.996", "H -3.306 1.824 2.745", "H -3.263 -1.722 3.392", "H -4.001 -0.429 2.999", "H -1.304 -1.380 2.634", "H -0.403 0.440 2.095"], "intermediate 1": ["Si 1.938 -3.419 1.969", "Si 3.331 -2.265 0.476", "Si 3.804 -0.132 1.323", "Si 1.758 1.030 1.227", "Si 0.689 0.048 3.084", "Si 0.045 -2.115 2.445", "Si -1.170 -1.929 0.449", "Si 0.054 -0.917 -1.282", "Si 2.175 -1.894 -1.531", "Si 0.048 1.412 -1.074", "O -1.119 1.853 -2.324", "O -3.620 0.887 -1.699", "O -2.317 4.369 -2.092", "O -4.714 3.306 -1.005", "H 1.531 -4.738 1.402", "H 2.688 -3.706 3.227", "H 4.544 -3.093 0.194", "H 4.493 -0.271 2.647", "H 4.832 0.465 0.412", "H 2.146 2.381 1.809", "H -0.577 0.769 3.435", "H 1.444 -0.052 4.374", "H -0.791 -2.820 3.465", "H -1.607 -3.282 -0.005", "H -2.418 -1.138 0.673", "H -0.693 -1.286 -2.534", "H 3.006 -1.020 -2.413", "H 1.997 -3.182 -2.266", "H 1.243 2.150 -1.552", "H -0.735 2.036 0.018", "H -0.878 1.611 -3.233", "H -3.476 0.285 -0.952", "H -2.715 1.197 -1.954", "H -3.185 4.106 -1.718", "H -1.850 3.512 -2.212", "H -5.498 3.443 -1.558", "H -4.402 2.392 -1.226"], "saddle 2": ["Si 3.291 0.936 -2.510", "Si 3.893 0.775 -0.249", "Si 3.320 -1.361 0.515", "Si 0.993 -1.681 0.405", "Si 0.457 -1.560 -1.880", "Si 0.986 0.557 -2.740", "Si -0.140 2.167 -1.461", "Si 0.339 1.845 0.817", "Si 2.637 2.286 1.026", "Si -0.526 -0.324 1.720", "O -5.225 -2.151 0.794", "O -2.132 0.427 1.639", "O -4.310 -0.638 3.027", "O -3.505 -0.508 -0.572", "H 4.066 -0.057 -3.308", "H 3.636 2.287 -3.040", "H 5.359 1.025 -0.098", "H 4.050 -2.393 -0.283", "H 3.792 -1.511 1.924", "H 0.776 -3.125 0.764", "H 1.142 -2.614 -2.686", "H -1.011 -1.779 -2.071", "H 0.615 0.648 -4.185", "H 0.240 3.522 -1.963", "H -1.606 2.029 -1.706", "H -0.310 3.042 1.469", "H 3.072 2.160 2.450", "H 2.966 3.683 0.613", "H -1.325 -1.622 1.915", "H 0.128 -0.218 3.066", "H -4.865 -3.050 0.818", "H -2.153 1.396 1.579", "H -2.993 -0.151 0.194", "H -3.520 -0.246 2.591", "H -4.692 -1.213 2.331", "H -2.845 -0.945 -1.132", "H -4.598 -1.640 0.224"], "intermediate 2": ["Si 1.424 -3.800 -0.434", "Si 0.911 -3.182 1.768", "Si -1.368 -2.633 1.892", "Si -2.249 -1.326 0.142", "Si -1.144 -1.503 -1.929", "Si 1.162 -1.915 -1.804", "Si 2.385 -0.106 -0.935", "Si 1.583 0.559 1.176", "Si 2.228 -1.344 2.396", "Si -2.590 0.923 0.726", "O -0.346 2.630 -2.067", "O -1.249 1.884 0.473", "O 0.086 5.278 -1.482", "O -1.074 4.653 1.022", "H 0.549 -4.916 -0.899", "H 2.830 -4.293 -0.500", "H 1.118 -4.358 2.669", "H -2.157 -3.901 1.915", "H -1.653 -1.937 3.180", "H -3.637 -1.842 -0.079", "H -1.424 -0.271 -2.721", "H -1.772 -2.637 -2.669", "H 1.606 -2.259 -3.191", "H 2.215 0.994 -1.944", "H 3.826 -0.502 -1.070", "H 2.729 1.480 1.563", "H 2.000 -1.165 3.866", "H 3.656 -1.791 2.289", "H -3.035 1.027 2.144", "H -3.656 1.501 -0.132", "H 0.483 2.138 -2.184", "H -0.694 2.327 -1.197", "H -0.368 1.479 0.793", "H -0.484 5.808 -2.060", "H -0.044 4.344 -1.782", "H -0.681 4.970 0.180", "H -1.166 3.687 0.884"], "saddle 3": ["Si -0.150 2.249 3.159", "Si -0.182 -0.072 3.488", "Si 1.901 -0.915 2.815", "Si 2.616 -0.299 0.660", "Si 2.008 1.891 0.039", "Si -0.045 2.686 0.858", "Si -1.900 1.695 -0.185", "Si -1.759 -0.648 -0.022", "Si -1.950 -1.046 2.291", "Si 2.109 -1.870 -1.025", "O 0.639 -1.647 -1.703", "O -1.036 -2.981 -3.418", "O -2.270 -0.472 -4.080", "O 0.258 0.371 -3.448", "H -1.379 2.867 3.736", "H 1.018 2.852 3.864", "H -0.324 -0.359 4.949", "H 2.921 -0.430 3.791", "H 1.900 -2.404 2.908", "H 4.111 -0.290 0.743", "H 3.070 2.818 0.530", "H 2.019 1.985 -1.450", "H -0.049 4.166 0.644", "H -1.906 2.138 -1.612", "H -3.116 2.309 0.433", "H -3.089 -1.124 -0.563", "H -1.928 -2.510 2.593", "H -3.219 -0.530 2.893", "H 2.260 -3.240 -0.448", "H 3.176 -1.727 -2.062", "H -0.325 -1.270 -0.924", "H -1.561 -2.200 -3.691", "H -0.371 -2.596 -2.799", "H -1.406 -0.052 -3.839", "H -2.880 -0.208 -3.374", "H 0.457 -0.342 -2.783", "H 0.383 1.204 -2.970"], "the products' complex": ["Si 0.498 -0.122 -3.910", "Si 0.432 1.638 -2.361", "Si 2.167 1.399 -0.797", "Si 2.003 -0.629 0.370", "Si 2.055 -2.359 -1.216", "Si 0.310 -2.163 -2.772", "Si -1.771 -2.314 -1.675", "Si -2.924 -0.267 -1.578", "Si -1.662 1.696 -1.283", "Si 0.065 -0.703 1.717", "O 0.069 0.422 2.870", "O -0.073 -0.283 5.424", "O 2.121 2.046 3.265", "O -1.971 2.096 3.125", "H 1.779 -0.082 -4.670", "H -0.617 0.021 -4.889", "H 0.614 2.931 -3.084", "H 2.120 2.555 0.142", "H 3.468 1.471 -1.523", "H 3.222 -0.766 1.224", "H 1.948 -3.684 -0.540", "H 3.354 -2.340 -1.948", "H 0.403 -3.286 -3.751", "H -2.632 -3.265 -2.437", "H -1.582 -2.890 -0.317", "H -3.610 -0.120 -2.895", "H -2.457 2.813 -1.872", "H -1.482 2.004 0.160", "H -1.095 -0.566 0.784", "H -0.038 -2.096 2.262", "H -3.987 -0.340 -0.535", "H -0.975 -0.066 5.703", "H -0.039 -0.029 4.455", "H 1.349 1.425 3.111", "H 2.313 1.966 4.210", "H -1.204 1.465 2.996", "H -2.167 2.423 2.235"], "saddle 4": ["Si 0.843 -3.580 1.917", "Si 2.452 -1.882 1.725", "Si 1.411 0.185 2.090", "Si -0.339 0.578 0.573", "Si -1.875 -1.191 0.729", "Si -0.848 -3.260 0.321", "Si 0.113 -3.181 -1.815", "Si 1.549 -1.326 -1.929", "Si 3.304 -1.838 -0.457", "Si 0.410 0.826 -1.642", "O -0.563 2.722 -1.745", "O -2.808 4.235 0.633", "O -0.111 4.582 0.365", "O -2.993 2.595 -1.369", "H 1.485 -4.909 1.710", "H 0.261 -3.579 3.290", "H 3.528 -2.097 2.739", "H 2.424 1.276 1.986", "H 0.857 0.238 3.475", "H -1.047 1.792 1.072", "H -2.983 -0.976 -0.247", "H -2.487 -1.192 2.090", "H -1.854 -4.358 0.436", "H -0.988 -3.059 -2.817", "H 0.797 -4.479 -2.093", "H 2.156 -1.389 -3.303", "H 3.965 -3.142 -0.763", "H 4.373 -0.797 -0.515", "H -0.538 0.544 -2.754", "H 1.631 1.636 -1.895", "H -0.261 3.366 -1.067", "H -2.933 3.553 -0.121", "H -3.013 3.755 1.449", "H 0.037 5.494 0.072", "H -1.089 4.519 0.526", "H -1.655 2.640 -1.589", "H -3.211 1.698 -1.076"]}, "run_times": ["search by a learned potential (OrbMol-v2) plus a model of solvation (37 atoms): 1,497 s on 32 vCPUs (AMD EPYC).", "convergence of saddles, with the descents to their ends, by B3LYP-D4 in C-PCM water, in PySCF, 4 runs (37 atoms): 1,712 to 4,986 s each on 16 vCPUs (AMD EPYC, Intel Xeon).", "relaxation of the lowest candidates by B3LYP-D4 in C-PCM water, in PySCF, 7 runs (26 to 37 atoms): 52 to 1,710 s each on 16 vCPUs (AMD EPYC).", "vibrations by B3LYP-D4 in C-PCM water, in PySCF, 18 runs (26 to 37 atoms): 543 to 1,534 s each on 32 vCPUs (AMD EPYC, Intel Xeon).", "search by a learned potential (OrbMol-v2) plus a model of solvation, 3 runs (11 to 29 atoms): 37 to 298 s each on 16 vCPUs (AMD EPYC, Intel Xeon).", "relaxation of the lowest candidates by B3LYP-D4 in C-PCM water, in PySCF, 2 runs (3 to 11 atoms): 17 to 108 s each on 4 vCPUs (AMD EPYC).", "vibrations by B3LYP-D4 in C-PCM water, in PySCF, 2 runs (3 to 11 atoms): 7 to 101 s each on 4 vCPUs (AMD EPYC).", "search by a learned potential (OrbMol-v2) plus a model of solvation (3 atoms): 10 s on 4 vCPUs (AMD EPYC).", "def2-TZVPD single points in PySCF, in four functionals in SMD water, and in ωB97M-V also in C-PCM and a vacuum, 9 runs (29 to 37 atoms): 699 to 1,868 s each on 8 vCPUs (AMD EPYC, Intel Xeon).", "def2-TZVPD single points in PySCF, in four functionals in SMD water, and in ωB97M-V also in C-PCM and a vacuum, 3 runs (3 to 26 atoms): 18 to 874 s each on 4 vCPUs (AMD EPYC)."]}